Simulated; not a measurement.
{"title": "an adsorbed MoBr₂ taking Br from the terrace, and leaving as MoBr₃, on Mo(110) with 4 Br on the cell's terrace", "sort": "a metal adatom's uptake of a ligand, and its desorption", "process": "chemical etching, by neutral molecules or atoms in a vacuum, with no ions, light or solvent", "equation": "*MoBr₂ + *Br → MoBr₃(g)", "notation": "A star marks an atom or group that is bound to the metal, and (g) one molecule in the gas. The adatom is written with every ligand that touches it, whether or not that also touches the terrace.", "surface": "Mo(110), with one Mo adatom as *MoBr₂, and 4 further Br on the terrace in each cell (3.6 per nm²). A learned potential relaxed 240 arrangements, and DFT 3 of the lowest that have just those ligands on the adatom, a further Br near it and a whole terrace. The lowest that kept those ligands and the terrace in DFT is used, and another form may be lower.", "series": [{"series": "A metal's adatom takes a ligand from the terrace and desorbs (the element that it takes: Br; the atoms of that element that it already has: 2; its other ligands, which are O atoms: 0; the atoms of that element on the cell's terrace: 4)", "what_changes": "the metal and its face", "here": "Mo on Mo(110)"}, {"series": "A metal's adatom takes a ligand from the terrace and desorbs (the metal and its face: Mo on Mo(110); the atoms of that element that it already has: 2; its other ligands, which are O atoms: 0; the atoms of that element on the cell's terrace: 4)", "what_changes": "the element that it takes", "here": "Br"}, {"series": "A metal's adatom takes a ligand from the terrace and desorbs (the metal and its face: Mo on Mo(110); the element that it takes: Br; its other ligands, which are O atoms: 0; the atoms of that element on the cell's terrace: 4)", "what_changes": "the atoms of that element that it already has", "here": 2}, {"series": "A metal's adatom takes a ligand from the terrace and desorbs (the metal and its face: Mo on Mo(110); the element that it takes: Br; the atoms of that element that it already has: 2; its other ligands, which are O atoms: 0)", "what_changes": "the atoms of that element on the cell's terrace", "here": 4}], "method": {"slab": "The slab was cut from the bulk crystal, with 4 atomic layers. The lowest 2 are held at the bulk's places. For this record DFT relaxed all but the 32 held atoms of the slab's 71 (Mo₆₅Br₆), in a periodic cell of 10.89 by 10.89 Å at 109° (1.12 nm²) that is 22.5 Å high.", "dft": "Plane-wave PAW DFT, with a cutoff of 510 eV (around which the plane waves fade out), a 3×3 mesh of k-points centred on Γ, Gaussian smearing of 0.2 eV and a dipole correction. Each gas is one molecule in a box, at the same cutoff. Structures were converged on r²SCAN+rVV10's own forces, to 0.03 eV/Å unless a doubt says otherwise, by our optimiser, in which a learned potential only chooses the next point. Each energy is then a single point with a search for lower electronic states, magnetic ones included. The values in rev-vdW-DF2 and RPBE are such single points on r²SCAN+rVV10's structures, and not those methods' own minima or saddles. RPBE has no dispersion term, so can put a state that dispersion binds, as it does a large adsorbed molecule, far too high.", "search": "Paths were searched with the potential PET-MAD (PET-MAD-S 1.6, learned from r²SCAN without spin), with D3(BJ) added. From 4 choices of reacting atoms it relaxed 380 poses with the bonds half made, tried to climb from 16 of them to saddles, and drove the bonds from 40 other starts, and found 44 paths, repeats included. The choices were of these sorts: with Br pulled along the terrace; with Br pulled off the terrace. 3 of the lowest paths were then tried in DFT. The record gives the lowest, preferring those without side reactions. Each saddle has a negative curvature in DFT, and was followed down on both sides. A lower path, or another reaction altogether, may exist. Beside those counts, a second search from 49 new starts, with another learned potential, offered DFT three further paths. The path that is given came from it. A further search with the first potential set a terrace's Br down all around the group, and pulled it in from 8 places where it came to rest. That gave no path, or none that looked clearly better, for DFT to follow.", "zero_point_terms": "They are harmonic, from the vibrations of 9 atoms at and around the reacting bonds, with all the others held.", "warnings": "The optimiser's points go through the program's interface for dynamics, which can warn of a trajectory's energy whenever the search jumps to an unrelated structure. A real change of electronic state at a given structure shows against its single point, and is then listed as a doubt."}, "known_errors": ["This sort of step hasn't been checked against measurements. In a related check of 14 measured bonds of H, O, Cl and I atoms to metals, r²SCAN+rVV10 overbound by a mean 12% (28% in the four with a halogen), where RPBE erred by 5%.", "In 25 such steps whose site and path were searched again, from other seeds and harder, the barrier moved by a mean 0.09 eV (16%). It fell by 0.1 to 0.2 eV in four, and rose by 0.1 to 0.5 eV in six. ", "Energies are electronic ones, extrapolated to no smearing, with no zero-point, thermal or entropy terms and no spin–orbit coupling. They hold for this slab and coverage, and the slab's size wasn't varied for this case.", "The adatom stands for one that a step edge, an ion or earlier etching has supplied, and the cost of making it isn't included. Real metals often etch through a thicker reacted layer, or as dimers and trimers, which weren't calculated."], "doubts": ["The leaving molecule has an open shell, for which semilocal DFT without spin–orbit coupling is less sure. That bears only on the energies to the gas.", "Some of these results are doubtful; see the notes after them."], "reacting_bonds": {"mechanism_searched": "The adatom binds one more Br, which may also stay bound to the terrace. The path ends at the adsorbed MoBr₃, if that has a minimum, and the desorption is then given only as an energy.", "bonds_to_form": ["Mo65–Br68"], "bonds_free_to_break_or_stay": ["Mo58–Br68", "Mo62–Br68"]}, "outcome": "One saddle was found on the path. The step's largest rise is from the surface before the step to the products apart. Another ligand's bond also changes on the way, so the path isn't that of this uptake alone. The barrier counts from before a move of 1.7 Å to the path's start, whose own saddle wasn't located. At the path's end the new ligand is on 1 terrace atom.", "values": [{"quantity": "barrier, on a path with further reactions", "definition": "The energy of the saddle less that of the surface before the step. The path itself starts 0.54 eV above the latter, and no barrier between those two was calculated.", "eV": {"r²SCAN+rVV10": 0.82, "rev-vdW-DF2": 0.85, "RPBE": 0.95}, "agreement": "The slab's 2 methods with dispersion span 0.03 eV, or 4% of r²SCAN+rVV10's value.", "zero_point_term_to_add_eV": {"r²SCAN+rVV10": -0.01}}, {"quantity": "reverse barrier, with further reactions", "definition": "The energy of the saddle less that of the path's end. It isn't that of the equation as written, since other bonds have changed too (in the path's end, Mo65–Br67 parted).", "eV": {"r²SCAN+rVV10": 0.41, "rev-vdW-DF2": 0.39, "RPBE": 0.34}, "agreement": "The slab's 2 methods with dispersion span 0.02 eV, or 5% of r²SCAN+rVV10's value.", "zero_point_term_to_add_eV": {"r²SCAN+rVV10": -0.01}}, {"quantity": "largest rise", "definition": "Each method's own largest rise from one state to a later one, between the reactants and the products, among the states that it calculated. In r²SCAN+rVV10 it's from the surface before the step to the products apart.", "eV": {"r²SCAN+rVV10": 6.35, "rev-vdW-DF2": 6.38, "RPBE": 4.3}, "agreement": "The slab's 2 methods with dispersion span 0.03 eV, or 0% of r²SCAN+rVV10's value.", "zero_point_term_to_add_eV": {"r²SCAN+rVV10": -0.03}}, {"quantity": "reaction energy", "definition": "The energy of the products apart less that of the surface before the step. It's negative where the step releases energy. The surface after is the lowest of 3 relaxed forms.", "eV": {"r²SCAN+rVV10": 6.35, "rev-vdW-DF2": 6.38, "RPBE": 4.3}, "agreement": "The slab's 2 methods with dispersion agree on the sign, and span 0.03 eV, or 0% of r²SCAN+rVV10's value. RPBE, without dispersion, has the same sign as r²SCAN+rVV10.", "zero_point_term_to_add_eV": {"r²SCAN+rVV10": -0.03}}, {"quantity": "reaction energy before anything leaves, with further reactions", "definition": "The energy of the path's end less that of the surface before the step. The path's end may not be the adsorbed product's lowest form. It isn't that of the equation as written, since other bonds have changed too (in the path's end, Mo65–Br67 parted).", "eV": {"r²SCAN+rVV10": 0.41, "rev-vdW-DF2": 0.47, "RPBE": 0.61}, "agreement": "The slab's 2 methods with dispersion agree on the sign, and span 0.06 eV, or 15% of r²SCAN+rVV10's value. RPBE, without dispersion, has the same sign as r²SCAN+rVV10.", "zero_point_term_to_add_eV": {"r²SCAN+rVV10": 0.01}}, {"quantity": "desorption energy of what leaves, with further reactions", "definition": "The energy of the products apart less that of the path's end. It includes the surface's relaxation afterwards, and no barrier to it was searched for. The path's end may not be the adsorbed product's lowest form. It isn't that of the equation as written, since other bonds have changed too (in the path's end, Mo65–Br67 parted).", "eV": {"r²SCAN+rVV10": 5.93, "rev-vdW-DF2": 5.91, "RPBE": 3.69}, "agreement": "The slab's 2 methods with dispersion agree on the sign, and span 0.02 eV, or 0% of r²SCAN+rVV10's value. RPBE, without dispersion, has the same sign as r²SCAN+rVV10.", "zero_point_term_to_add_eV": {"r²SCAN+rVV10": -0.04}}, {"quantity": "reaction energy to the lowest adsorbed product found", "definition": "The energy of the lowest adsorbed product of a separate search, to which no path was calculated, less that of the surface before the step. In it the adatom is on 3 terrace atoms, and has Br at 2.66 Å (on 2 terrace atoms), Br at 2.67 Å (on 3 terrace atoms) and Br at 2.82 Å (on 2 terrace atoms).", "eV": {"r²SCAN+rVV10": 0.34, "rev-vdW-DF2": 0.41, "RPBE": 0.5}, "agreement": "The slab's 2 methods with dispersion agree on the sign, and span 0.07 eV, or 21% of r²SCAN+rVV10's value. RPBE, without dispersion, has the same sign as r²SCAN+rVV10."}, {"quantity": "desorption energy from the lowest adsorbed product found", "definition": "The energy of the products apart less that of this adsorbed product. No barrier to it was searched for.", "eV": {"r²SCAN+rVV10": 6.01, "rev-vdW-DF2": 5.97, "RPBE": 3.8}, "agreement": "The slab's 2 methods with dispersion agree on the sign, and span 0.04 eV, or 1% of r²SCAN+rVV10's value. RPBE, without dispersion, has the same sign as r²SCAN+rVV10."}], "notes": ["In the surface after the step the other adsorbed Br atoms are in the lowest arrangement that was relaxed for this record, so the energies to the gas include their rearranging."], "states": {"about": "All of these are r²SCAN+rVV10's, unless a key names another method. An atom's number is its place in the cell, and a bonded neighbour is any atom within about 1.3 times the sum of the covalent radii, which at a saddle can be a mere contact. Energies count from the surface before the step, with any arriving gas far away. An imaginary wavenumber is from DFT's curvature along a direction that the optimiser's model gave, so its size is a lower limit. Atoms' moments are Hirshfeld's. Where a molecule has no bound empty level, its LUMO is a state of its box. A d band's centre is taken from 10 eV below the Fermi level to 5 eV above. The dipole is the whole cell's, and is positive where its positive end is on top.", "in_order": [{"state": "the surface before the step", "is": "a minimum", "energy_eV": 0.0, "lengths_Å": {"Mo65–Br68": 4.82, "Mo58–Br68": 2.63, "Mo62–Br68": 2.77}, "bonded_neighbours_Å": {"Mo58": "Br68 2.63, 10 Mo at 2.65 to 3.16", "Mo62": "10 Mo at 2.73 to 3.15, Br70 2.75, Br68 2.77", "Mo65": "Mo52 2.45, Mo53 2.46, Mo49 2.94, Mo56 2.95, Br66 2.52, Br67 2.52", "Br68": "Mo58 2.63, Mo57 2.70, Mo62 2.77"}, "bader_charges_e": {"Mo58": 0.16, "Mo62": 0.21, "Mo65": 0.41, "Br68": -0.54}, "work_function_eV": 4.4, "d_band_centres_from_the_fermi_level_eV": {"Mo58": -0.53, "Mo62": -0.54, "Mo65": -0.27}, "dipole_e_Å": 0.24}, {"state": "the path's start", "is": "a minimum", "energy_eV": 0.54, "lengths_Å": {"Mo65–Br68": 4.57, "Mo58–Br68": 2.61, "Mo62–Br68": 2.76}, "other_bonds_since_the_reactants": "Mo52–Br66 and Mo64–Br66 formed"}, {"state": "the saddle", "is": "a saddle", "energy_eV": 0.82, "lengths_Å": {"Mo65–Br68": 3.07, "Mo58–Br68": 2.81, "Mo62–Br68": 3.87}, "angles_deg": {"Mo58–Br68–Mo65": 102, "Mo62–Br68–Mo65": 130}, "imaginary_wavenumber_per_cm": 53, "bonded_neighbours_Å": {"Mo58": "10 Mo at 2.64 to 3.14, Br68 2.81", "Mo62": "10 Mo at 2.64 to 3.13, Br70 2.70", "Mo65": "Mo53 2.35, Mo56 2.55, Mo52 2.79, Mo49 3.39, Br66 2.50, Br67 2.59, Br68 3.07", "Br68": "Mo57 2.66, Mo58 2.81, Mo65 3.07"}, "bader_charges_e": {"Mo58": 0.14, "Mo62": 0.12, "Mo65": 0.51, "Br68": -0.57}, "work_function_eV": 4.3, "dipole_e_Å": 0.3, "other_bonds_since_the_reactants": "Mo52–Br66 formed"}, {"state": "the path's end", "is": "a minimum", "energy_eV": 0.41, "lengths_Å": {"Mo65–Br68": 2.54, "Mo58–Br68": 3.75, "Mo62–Br68": 4.38}, "bonded_neighbours_Å": {"Mo58": "10 Mo at 2.63 to 3.15, Br71 2.66", "Mo62": "10 Mo at 2.63 to 3.15, Br70 2.70", "Mo65": "Mo53 2.29, Mo56 2.50, Mo52 3.08, Mo57 3.26, Br66 2.53, Br68 2.54", "Br68": "Mo65 2.54, Mo57 2.72"}, "bader_charges_e": {"Mo58": 0.15, "Mo62": 0.1, "Mo65": 0.5, "Br68": -0.56}, "work_function_eV": 4.27, "dipole_e_Å": 0.32, "other_bonds_since_the_reactants": "Mo52–Br66, Mo55–Br67, Mo57–Mo65, Mo58–Br71 and Mo60–Br67 formed, and Mo49–Mo65, Mo52–Mo65, Mo55–Br71 and Mo65–Br67 parted"}, {"state": "the surface after the step", "is": "a minimum", "bonded_neighbours_Å": {"Mo58": "10 Mo at 2.63 to 3.16, Br71 2.70", "Mo62": "10 Mo at 2.63 to 3.15"}, "bader_charges_e": {"Mo58": 0.08, "Mo62": -0.04}, "work_function_eV": 4.4, "dipole_e_Å": 0.26}, {"state": "the leaving gas", "is": "a molecule of MoBr₃", "lengths_Å": {"Mo65–Br68": 2.38}, "bonded_neighbours_Å": {"Mo65": "Br67 2.38, Br66 2.38, Br68 2.38", "Br68": "Mo65 2.38"}, "bader_charges_e": {"Mo65": 1.34, "Br68": -0.45}, "moments_muB": {"molecule": 3.0, "Mo65": 2.77}, "homo_lumo_gap_eV": {"r²SCAN+rVV10": 1.59}}]}, "structures": {"about": "Positions in Å of the reacting groups and the atoms that hold them, with the vacuum along +z. The minima and saddles are r²SCAN+rVV10's. The slab is periodic in its plane, so two bonded atoms may be printed a cell apart.", "the path's start": "Mo49 3.60 5.18 12.66; Mo52 4.60 2.52 12.70; Mo53 6.37 5.17 12.59; Mo55 8.14 0.01 12.58; Mo56 7.28 2.53 12.69; Mo57 9.07 5.17 12.63; Mo58 8.16 7.73 12.58; Mo60 10.01 2.59 12.52; Mo62 10.91 7.69 12.71; Mo64 1.83 2.57 12.69; Mo65 5.91 3.79 14.50; Br66 3.45 3.66 14.96; Br67 7.81 2.38 15.37; Br68 9.27 6.88 14.78", "the saddle": "Mo49 3.59 5.18 12.65; Mo52 4.61 2.53 12.72; Mo53 6.35 5.21 12.49; Mo55 8.13 -0.01 12.60; Mo56 7.27 2.54 12.71; Mo57 9.07 5.18 12.64; Mo58 8.20 7.67 12.63; Mo60 9.97 2.59 12.57; Mo62 10.90 7.72 12.59; Mo64 1.83 2.54 12.62; Mo65 6.17 4.00 14.49; Br66 3.74 3.80 15.01; Br67 7.94 2.29 15.30; Br68 8.30 6.15 15.00", "the path's end": "Mo49 3.59 5.16 12.65; Mo52 4.58 2.54 12.68; Mo53 6.31 5.26 12.50; Mo55 8.15 0.00 12.57; Mo56 7.24 2.56 12.72; Mo57 9.01 5.17 12.70; Mo58 8.25 7.69 12.59; Mo60 9.98 2.51 12.67; Mo62 10.88 7.69 12.59; Mo64 1.86 2.51 12.58; Mo65 6.48 4.15 14.49; Br66 4.04 3.75 15.07; Br67 8.45 1.46 14.78; Br68 8.59 5.23 15.39"}, "notes_on_the_results": {"doubts": ["The path's start lies 0.54 eV above the surface before the step. No path up to it was converged, so a higher saddle may lie there.", "By the path's end, Mo65–Br67 parted too. The equation doesn't show that, and the energies include it.", "Another proposed path, which might be lower, came to nothing in DFT. The path has a hump, at which no saddle was found."]}, "run_times": ["search for an adatom's site with the learned potential PET-MAD and D3(BJ), 2 runs (71 atoms): 462 to 694 s each on 16 vCPUs (AMD EPYC).", "r²SCAN+rVV10 relaxation, with the learned potential PET-MAD choosing the steps, 10 runs (67 to 71 atoms): 116 to 367 s each on 16 vCPUs (AMD EPYC, Intel Xeon).", "r²SCAN+rVV10 single point, with a search for lower electronic states, 13 runs (67 to 71 atoms): 477 to 1,394 s each on 16 vCPUs (AMD EPYC, Intel Xeon).", "r²SCAN+rVV10 relaxations of a molecule in the DFT code, from several shapes and spins (4 atoms): 2,499 s on 8 vCPUs (Intel Xeon).", "starts for a second search with the learned potential PET-MAD and D3(BJ), 2 runs (71 atoms): 119 to 353 s each on 8 vCPUs (AMD EPYC).", "searches for saddles and their ends with a learned potential, and not DFT, 2 runs (71 atoms): 54 to 71 s each on one shared H100.", "single points on a second search's paths with the learned potential PET-MAD and D3(BJ), 2 runs (71 atoms): 43 to 53 s each on 4 vCPUs (AMD EPYC).", "search for the step's paths with the learned potential PET-MAD and D3(BJ), 2 runs (71 atoms): 905 to 1,124 s each on 16 vCPUs (AMD EPYC).", "r²SCAN+rVV10 search for saddles and their ends in the DFT code, with the learned potential PET-MAD choosing the steps (71 atoms): 7,637 s on 16 vCPUs (AMD EPYC).", "relaxations with the learned potential PET-MAD and D3(BJ) (67 atoms): 146 s on 8 vCPUs (Intel Xeon).", "r²SCAN+rVV10 relaxation of a molecule in the DFT code, with the learned potential PET-MAD choosing the steps, 2 runs (4 atoms): 61 to 148 s each on 8 vCPUs (AMD EPYC, Intel Xeon).", "r²SCAN+rVV10 single point of a molecule in the DFT code, with a search for lower electronic states, 2 runs (4 atoms): 41 to 82 s each on 8 vCPUs (AMD EPYC, Intel Xeon).", "rev-vdW-DF2 single point of a molecule in the DFT code, with a search for lower electronic states (4 atoms): 25 s on 8 vCPUs (Intel Xeon).", "RPBE single point of a molecule in the DFT code, with a search for lower electronic states (4 atoms): 13 s on 8 vCPUs (Intel Xeon).", "rev-vdW-DF2 single point, with a search for lower electronic states, 2 runs (71 atoms): 349 to 540 s each on 16 vCPUs (AMD EPYC, Intel Xeon).", "RPBE single point, with a search for lower electronic states, 2 runs (71 atoms): 204 to 326 s each on 16 vCPUs (AMD EPYC).", "rev-vdW-DF2 single points on 3 structures in the DFT code, with a search for lower electronic states (71 atoms): 2,639 s on 16 vCPUs (Intel Xeon).", "RPBE single points on 3 structures in the DFT code, with a search for lower electronic states (71 atoms): 830 s on 16 vCPUs (AMD EPYC).", "r²SCAN+rVV10 force constants by finite differences in the DFT code, 4 runs (67 to 71 atoms): 871 to 3,713 s each on 16 vCPUs (AMD EPYC, Intel Xeon).", "r²SCAN+rVV10 force constants by finite differences in the DFT code (4 atoms): 139 s on 8 vCPUs (Intel Xeon).", "search for paths from an adatom's other sides with the learned potential PET-MAD and D3(BJ) (71 atoms): 1,065 s on 16 vCPUs (AMD EPYC)."]}